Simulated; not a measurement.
{"formula": "La2Ir3Ga5", "space_group": "Ibam", "property": "relaxed structure and formation energy", "method": {"name": "r²SCAN", "program": "dft", "known_error": "On alloys and other crystals with few anions or none in our tests, it missed measured formation enthalpies by 0.05 eV per atom and volumes by 1.5% on average. Its competing phases and elements may have used any of our builds. Put on one zero, their energies agreed within 0.13 meV per atom in nine of ten, but about one magnetic run in fifty ended in another state."}, "notes": ["A learned potential took the relaxation's first steps, and DFT finished it. No distortion of lower symmetry was looked for, except any that an order of spins or orbitals brings, so the crystal may be unstable against one.", "The values with spin–orbit coupling rest on a further run, with no atom moved. All the others leave it out.", "The hull is built from a list of measured and predicted phases of these elements, in the same method. Most of those were relaxed by a learned potential and then loosely by DFT, which in a few left the potential's cell as it was.", "In our tests the cohesive energies of 22 transition metals missed by 0.4 eV per atom on average, and a compound carries its elements' errors in proportion.", "The states at the Fermi level are averaged over about 0.1 eV.", "A label such as Ir1 counts that element's sites, in the structure's order.", "The formation energy is relative to double hcp La, fcc Ir and α-Ga.", "Our list of phases has no other structure of this formula, so none was compared."], "structure": {"cell": {"a": 10.206, "b": 12.706, "c": 5.844}, "sites": [["La", "8j", 0.228, 0.3643, 0], ["Ir", "4a", 0, 0, 0.25], ["Ir", "8j", 0.1009, 0.6455, 0], ["Ga", "4b", 0.5, 0, 0.25], ["Ga", "8g", 0, 0.2106, 0.25], ["Ga", "8j", 0.1635, 0.0936, 0]], "relaxed_in": "r²SCAN", "before_relaxation": {"source": "a calculated one from the Alexandria database", "space_group": "Ibam", "cell": {"a": 10.256, "b": 12.82, "c": 5.87}, "sites": [["La", "8j", 0.2271, 0.3632, 0], ["Ir", "4a", 0, 0, 0.25], ["Ir", "8j", 0.0994, 0.6466, 0], ["Ga", "4b", 0.5, 0, 0.25], ["Ga", "8g", 0, 0.2087, 0.25], ["Ga", "8j", 0.1662, 0.092, 0]]}}, "values": {"formation_energy_eV_per_atom": -0.831, "energy_above_hull_meV_per_atom": 0, "cohesive_energy_eV_per_atom": 5.17, "band_gap_eV": 0.0, "states_at_fermi_level_per_eV_per_atom": 0.45, "unenhanced_sommerfeld_coefficient_mJ_per_K2_per_mol_of_atoms": 1.07, "density_g_per_cm3": 10.54, "volume_Å3_per_atom": 18.95, "magnetic_order": "none", "formation_energy_with_spin_orbit_eV_per_atom": -0.823, "band_gap_with_spin_orbit_eV": 0.0, "states_at_fermi_level_with_spin_orbit_per_eV_per_atom": 0.46, "dimensions_of_bonding": 3, "is_polar": false, "nearest_neighbours_Å": {"Ir–Ga": 2.49, "La–Ga": 3.12}, "neighbours": {"La": "10 Ga at 3.12 to 3.50 Å and 6 Ir at 3.20 to 3.58 Å", "Ir1": "6 Ga (4 at 2.52 and 2 at 2.68 Å), 2 Ir at 2.92 Å and 4 La at 3.58 Å", "Ir2": "5 Ga (1 at 2.49, 2 at 2.56 and 2 at 2.57 Å) and 4 La (2 at 3.20, 1 at 3.28 and 1 at 3.36 Å)", "Ga1": "4 Ir at 2.57 Å, 2 Ga at 2.92 Å and 4 La at 3.24 Å", "Ga2": "3 Ir (2 at 2.56 and 1 at 2.68 Å), 4 Ga (2 at 2.67 and 2 at 2.92 Å) and 4 La (2 at 3.28 and 2 at 3.37 Å)", "Ga3": "3 Ir (1 at 2.49 and 2 at 2.52 Å), 2 Ga at 2.67 Å and 4 La (1 at 3.12, 2 at 3.17 and 1 at 3.50 Å)"}, "lowest_mixture_of_other_formulas": [{"formula": "LaIr2Ga2", "space_group": "P4/nmm", "share_of_atoms": 0.6, "formation_energy_eV_per_atom": -0.823, "structure_is_from": "OQMD"}, {"formula": "La2Ir3Ga9", "space_group": "Cmcm", "share_of_atoms": 0.28, "formation_energy_eV_per_atom": -0.731, "structure_is_by_analogy": true}, {"formula": "LaGa2", "space_group": "P6/mmm", "share_of_atoms": 0.12, "formation_energy_eV_per_atom": -0.819, "structure_is_from": "the Materials Project"}], "energy_above_that_mixture_meV_per_atom": -34}, "notes_on_the_results": {"notes": ["The relaxed crystal is itself among the listed phases, one from Alexandria.", "No lower state came from starting with parallel or opposed spins."]}, "run_times": {"relaxation_and_ground_state": ["The learned potential PET-MAD, first guess at the structure, which DFT may not use (20 atoms): 11 s on 4 vCPUs (Intel Xeon).", "r²SCAN single point, 2 runs (20 atoms): 22 s (96 k-points, light settings) and 28 s (32 k-points, spin-polarised) on 4 vCPUs (AMD EPYC).", "r²SCAN single point, 10 runs: from 9 s to 52 s (both of those: 20 atoms, 96 k-points, spin-polarised, light settings) on 16 vCPUs, summing to 3.7 min.", "r²SCAN relaxation (20 atoms, 135 k-points, 6 steps): 25 s on 16 vCPUs (Intel Xeon).", "r²SCAN single point with band energies (20 atoms, 135 k-points, bands at 122 k-points): 19 s on 16 vCPUs (AMD EPYC).", "r²SCAN single point with density of states (20 atoms, 45 k-points, 360-point k-mesh for the density of states): 21 s on 16 vCPUs (Intel Xeon).", "r²SCAN+SOC single point with density of states (20 atoms, 45 k-points, 360-point k-mesh for the density of states): 49 s on 16 vCPUs (AMD EPYC).", "Together these used 93 vCPU-minutes."]}}